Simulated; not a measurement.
{"formula": "SrAu2SnSe4", "space_group": "I222", "property": "doping limits", "method": {"name": "r²SCAN+rVV10 supercells of the charged native defects, at one k-point, corrected for their size, and set against HSE06's band edges", "program": "VASP 6.6.1, with our DFT code for the band edges and the permittivity, and pydefect 0.10.1 for the correction", "known_error": "Where two crystals' limits differed by 0.75 eV or more, the one with the lower value had reached the higher measured carrier density in 26 of 26 p-type pairs, mostly against three oxides, and 36 of 47 n-type ones, and in wide gaps the limits can be too hopeful by 0.7 eV or more."}, "notes": ["The limits are from vacancies of Sr, Au, Sn and Se; interstitial Sr, Au, Sn and Se; the antisites Se on Sr, Se on Au, Se on Sn, Sr on Se, Sr on Au, Au on Se, Au on Sr, Sn on Sr, Sn on Au, Sr on Sn, Au on Sn and Sn on Se. Net charges are in brackets, with any spin. With its electrons paired, each is taken at its usual charges, or, if it has none, at growing charges of both signs, up to one that is too great for it, and beyond 4 only as far as its ions' full charges lead. Unpaired electrons are tried where one of those states has a level for them. A listed state needn't be the defect's stable one anywhere in the gap, and at a high charge may include carriers that the host traps beside it. The supercell has 48 atoms, and its images lie 11.4 Å apart. There, at one mean-value k-point, away from Γ, VASP relaxed 76 defect structures with PBEsol, and then, with r²SCAN+rVV10, each defect's best at each charge that it held. A relaxation stops, often at its first step in the second functional, once it is predicted to gain under 4 meV more in the first or 8 meV in the second, and that gain is counted. One that runs out of steps may have up to 50 meV left. The size correction (after Kumagai and Oba) uses a static permittivity of 9 to 20 by axis.", "A limit is the Fermi level at which the first of these native defects costs nothing, and says nothing of whether a dopant dissolves or is shallow."], "caution": "Some of these results are doubtful; see the notes after them.", "structure": {"cell": {"a": 6.806, "b": 7.849, "c": 8.288}, "sites": [["Sr", "2a", 0, 0, 0], ["Au", "4h", 0.5, 0.3105, 0], ["Sn", "2d", 0, 0.5, 0], ["Se", "8k", 0.2136, 0.3077, 0.1776]], "relaxed_in": "r²SCAN+rVV10", "starting_structure": "a calculated one, made by putting other elements into a structure from the Materials Project or the Crystallography Open Database and relaxing it with the learned potential PET-OMat"}, "values": {"host_band_gap_eV": 1.31, "p_type_limit_above_valence_band_eV": -0.42, "n_type_limit_below_conduction_band_eV": null, "growth_for_these_limits": "the only one that competing phases leave"}, "ground_state": {"method": "r²SCAN+rVV10", "program": "our DFT code", "energy_above_hull_meV_per_atom": 54, "magnetic_order": "none"}, "notes_on_the_results": {"notes": ["Aligned by the mean electrostatic potential, HSE06's valence-band top lies 0.20 eV below r²SCAN+rVV10's, and its conduction-band bottom 0.21 eV above r²SCAN+rVV10's, whose gap is 0.90 eV with the supercell's settings. These values leave out spin–orbit coupling, which narrows the ground state's gap by 0.03 eV. The chemical potentials are bounded by the crystal's competing phases, calculated in our DFT code with r²SCAN+rVV10 at 0 K. Any lower form of its own formula is ignored. These energies put the crystal 54 meV per atom above its competing phases of other formulas, so it is taken as level with them, which narrows the chemical potentials' range or fixes them. No growth is in equilibrium with so unstable a crystal. Its own atoms' chemical potentials are on average 0.05 eV higher than those that are used, and one element's may be many times that, which could shift a limit either way.", "p-type limit: −0.42 eV, counted from the valence-band top into the gap, and so inside the band. Only with the Fermi level there would Sn on Au (+) cost nothing. This is with chemical potentials, counted from the elements at 0 K, of −4.65 eV for Sr, 0.00 eV for Au, −0.98 eV for Sn and −0.18 eV for Se, in equilibrium with elemental Au, solid AuSe from the Materials Project, solid SnSe₂ from the Materials Project and solid Sr₂SnSe₅ from the Materials Project.", "In that growth, with the Fermi level at the valence-band top, the formation energies, in the order in which the donors would pin it, are 0.42 eV for Sn on Au (+), 0.56 eV for interstitial Au (+), 1.13 eV for interstitial Sn (2+), 1.22 eV for interstitial Sr (2+), 2.55 eV for Se on Au (3+), 1.00 eV for Sr on Au (+), 2.04 eV for Se on Au (2+, spin 1/2), 1.04 eV for Au on Se (+) and 1.07 eV for Se on Au (+). Where a defect costs more at a greater charge, by these energies it never takes that charge with the Fermi level in the gap. For Sr on Se (2+) and Sr on Se (4+) there is only a rough estimate from PBEsol, by which each would pin the Fermi level later. Sn on Au (+) has 4 Se at 2.77 to 3.12 Å and 1 Au at 2.96 Å, where Au had 4 Se at 2.44 to 3.18 Å and 1 Au at 2.97 Å (of which 1 Au is now 4.45 Å away), and lies 1.6 Å off the site.", "n-type limit: not settled, since the whole cell rearranged around the Sr vacancy (2−), Se on Sr (2−) and Au on Sr (−), which might pin first. The structures that did settle put it at 0.84 eV or more, counted from the conduction-band bottom into the gap. With the Fermi level at that value, the Au vacancy (−) costs nothing. This is in the same growth.", "In that growth, with the Fermi level at the conduction-band bottom, the formation energies, in the order in which the acceptors would pin it, are −0.84 eV for the Au vacancy (−), −1.13 eV for Au on Sn (3−), −0.64 eV for Au on Sn (2−, spin 1/2), 0.11 eV for Au on Sn (−), 0.14 eV for Se on Au (−) and 0.84 eV for Au on Se (−). For the Se vacancy (2−), the Sn vacancy (4−), interstitial Se (2−), Se on Sr (4−), a lower form of Se on Au (−), Se on Au (3−), Se on Au (2−), Sr on Se (2−), Sr on Se (4−), Sr on Sn (2−), Au on Se (3−) and Sn on Se (2−) there is only a rough estimate from PBEsol, by which each would pin the Fermi level later. Around the Au vacancy (−), its 2 nearest Se (at first 2.44 Å away) move about 0.2 Å inwards, and its nearest Au (at first 2.97 Å away) moves about 0.15 Å inwards.", "The Se vacancy (2+), the Se vacancy (+), interstitial Au (3+), interstitial Au (2+), interstitial Sn (4+), interstitial Sn (3+), Se on Sr (2+), Se on Sn (2+), Se on Sn (+), Au on Se (3+), Au on Se (2+), Au on Sr (+), Sn on Sr (2+), Sn on Sr (+), Sn on Au (3+) and Sn on Au (2+) are left out, since each doesn't hold that charge here, and takes electrons from the valence band or from distant atoms. Whether a defect holds a charge was tested only in PBEsol or r²SCAN, so a state that is left out might be held with the Fermi level between r²SCAN's band edge and HSE06's. The p-type limit lies beyond r²SCAN's own band edge, so such a state could pin the Fermi level sooner. A hole or an electron in a wide orbital that is made of a band's own states is taken to move with that band's edge from r²SCAN to HSE06. The formation energies above include that change, which is 0.78 eV for Se on Au (3+) and 0.59 eV for Se on Au (2+, spin 1/2).", "The remaining notes are on the crystal's structure and ground state.", "At its size, the gap in r²SCAN+rVV10 is typically 20 to 40% too narrow, by our tests, and can be under half the real one."]}, "run_times": {"this_property": ["Our DFT code, r²SCAN single point, 2 runs (8 atoms): 11 s (45 k-points) and 18 s (192 k-points) on 4 vCPUs (AMD EPYC).", "Our DFT code, r²SCAN single point with band energies, 2 runs (8 atoms, 108 k-points): 18 s (bands at 8 k-points) and 38 s (bands at 95 k-points) on 4 vCPUs (AMD EPYC).", "Our DFT code, HSE06 single point with band energies (8 atoms, 4×4×4 k-mesh, bands at 1 k-point): 74 s on 16 vCPUs (Intel Xeon).", "Our DFT code, r²SCAN single point with band energies (8 atoms, 108 k-points, bands at 4 k-points): 7 s on 4 vCPUs (AMD EPYC).", "Our DFT code, r²SCAN DFPT Γ-point phonons, permittivity and Born charges with their ground state (8 atoms, 108 k-points, further k-points of its own for the field's response): 93 s on 16 vCPUs (Intel Xeon).", "Our DFT code, r²SCAN DFPT Γ-point phonons with their ground state (8 atoms, 384 k-points): 3.1 min on 16 vCPUs (Intel Xeon).", "pydefect, finite-size charge corrections, 92 runs: 1 to 2 s each on 4 vCPUs (AMD EPYC), summing to 2.7 min.", "Its runs, timed or not, include those on the perfect crystal, and any on an element, but not those behind its hull of competing phases."]}}